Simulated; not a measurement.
{"formula": "AsSeI", "space_group": "P2_1/c", "property": "electric field gradients and quadrupole couplings", "method": {"name": "r²SCAN+rVV10", "program": "dft", "known_error": "In our tests on 74 crystals, 83 quadrupole couplings of various elements lay typically 10% from the measured ones, and within 25% four times in five, though small ones can be far off."}, "notes": ["The gradients are for atoms at rest. Vzz is the tensor's principal value of largest size. A coupling is the size of eQVzz/h, for the isotope's tabulated quadrupole moment Q (Stone, IAEA, INDC(NDS)-0833, 2021).", "Spin–orbit coupling is left out, which can move the gradients at and beside I. In our tests it moved some heavy elements' by next to nothing, and Bi's in Bi₂Se₃ by over half.", "The remaining notes are on the crystal's structure and ground state.", "The gap in r²SCAN+rVV10 is typically 20 to 30% too narrow, by our tests."], "structure": {"cell": {"a": 8.898, "b": 4.096, "c": 12.991, "beta": 130.44}, "sites": [["As", "4e", 0.2206, 0.1267, 0.3615], ["Se", "4e", 0.0882, 0.5453, 0.1852], ["I", "4e", 0.3588, -0.003, 0.0809]], "relaxed_in": "r²SCAN+rVV10", "starting_structure": "a measured one from the Crystallography Open Database"}, "values": {"sites": {"As": {"Vzz_1e21_V_per_m2": -13.1, "asymmetry": 0.54, "isotope": "75As", "quadrupole_coupling_size_MHz": 98.3, "highest_NQR_line_MHz": 51.5}, "Se": {"Vzz_1e21_V_per_m2": -32.1, "asymmetry": 0.56}, "I": {"Vzz_1e21_V_per_m2": 60.6, "asymmetry": 0.13, "Vzz_axis": "towards a neighbouring As", "isotope": "127I", "quadrupole_coupling_size_MHz": 1008, "highest_NQR_line_MHz": 301}}}, "ground_state": {"method": "r²SCAN+rVV10", "program": "dft", "energy_above_hull_meV_per_atom": 0, "magnetic_order": "none"}, "notes_on_the_results": {"notes": ["Among the atoms of I, Vzz lies along 2 different directions.", "By Löwdin's projections, I's p orbital along the axis of Vzz holds 1.43 electrons, and the two across it 1.87 each on average. These counts move charge from anions to cations, so they compare only between sites with like neighbours, and to about 0.03 electron. In our tests such counts followed large changes of a gradient, but not always those of about 10%."]}, "run_times": {"this_property": ["r²SCAN+rVV10 single point with electric field gradients (12 atoms, 108 k-points): 12 s on 16 vCPUs (AMD EPYC).", "r²SCAN+rVV10 single point (12 atoms, 108 k-points): 14 s on 16 vCPUs (AMD EPYC).", "Together these used 6.9 vCPU-minutes."]}}